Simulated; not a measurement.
{"formula": "HfCrGe", "space_group": "Pnma", "property": "magnetic ordering temperature, exchange couplings and magnons", "method": {"name": "r²SCAN linear response, with a classical Monte Carlo", "program": "The DFT code and UppASD 6.0.2"}, "notes": ["The spins are turned slightly, with all the electrons free to relax, and the energy is mapped on E = −Σ J e·e over pairs of unit vectors, so a positive J favours parallel spins.", "The Curie–Weiss temperature is much rougher than an ordering temperature, and can have the wrong sign where couplings compete.", "A coupling's neighbours are the number of such pairs that an atom of its first site has, on average.", "The values leave out spin–orbit coupling.", "The remaining notes are on the crystal's structure and ground state.", "r²SCAN puts the magnetic metals Cr, Fe and Co too low in energy beside many of their compounds, so one that has been made can seem unstable, most of all where that element is among its competing phases.", "r²SCAN can give a metal moments that are too large, or that the real one lacks, and can choose the wrong order.", "r²SCAN's large moments on Cr made several metals' volumes over 5% too large in our tests."], "caution": "Some of these results are doubtful; see the notes after them.", "values": {"neel_temperature_K": 1000, "mean_field_temperature_K": 1570, "curie_weiss_temperature_K": -1380, "model_keeps_the_order": true, "magnon_bandwidth_meV": 344, "fastest_magnon_speed_km_per_s": 98, "slowest_magnon_speed_km_per_s": 79, "mean_spins_with_what_they_induce_μB": {"Cr": 2.65}, "chief_couplings": [{"pair": "Cr–Cr", "distance_Å": 2.72, "neighbours": 2, "spins": "opposed", "J_meV": -145.3}, {"pair": "Cr–Cr", "distance_Å": 3.74, "neighbours": 2, "spins": "parallel", "J_meV": -9.6}, {"pair": "Cr–Cr", "distance_Å": 4.69, "neighbours": 4, "spins": "opposed", "J_meV": -14.2}, {"pair": "Cr–Cr", "distance_Å": 5.38, "neighbours": 2, "spins": "opposed", "J_meV": -9.8}, {"pair": "Cr–Cr", "distance_Å": 5.88, "neighbours": 4, "spins": "parallel", "J_meV": 11.7}, {"pair": "Cr–Cr", "distance_Å": 7.06, "neighbours": 4, "spins": "opposed", "J_meV": -9.0}]}, "structure": {"cell": {"a": 6.71, "b": 3.737, "c": 7.973}, "sites": [["Hf", "4c", 0.036, 0.25, 0.1695], ["Cr", "4c", 0.1304, 0.25, 0.5581], ["Ge", "4c", 0.2587, 0.25, 0.8621]], "relaxed_in": "r²SCAN", "starting_structure": "a calculated one from the Alexandria database"}, "ground_state": {"method": "r²SCAN", "program": "dft", "energy_above_hull_meV_per_atom": 12, "magnetic_order": "antiferromagnetic"}, "notes_on_the_results": {"notes": ["In this calculation it is a metal. The moment on Hf (0.17 μB) counts as induced, and not as a spin. Induced moments are by Hirshfeld's partitioning.", "All of one atom's couplings add up to: Cr +407 meV. In such a sum each counts as positive where it favours this order. The model fades them out between 12 and 24 Å, and each sum is of the faded ones, though the chief couplings are given whole. In the model, parallel spins lie 382 meV per spin above this order, with the structure held.", "In the model this order is stable against every small turn, so no spiral, canting or other order lies lower.", "The magnons are from linear spin-wave theory without anisotropy. The higher magnons would be broadened by the electrons' spin flips.", "The response is on a k-mesh of 500 points, with a smearing of 0.1 eV.", "A metal's distant couplings converge slowly. In our test on 142 metals of up to 16 atoms, by the force theorem, a k-mesh 1.5 times as fine, with the couplings faded out by 36 Å, changed the mean-field temperature by a median 1%. It changed those stiffnesses and magnon speeds that we would give as values by a median 3%, and one in ten by over 14%, and it reversed the order's stability against small turns in 9 of the metals.", "The remaining notes are on the crystal's structure and ground state.", "The crystal lies 12 meV per atom above another structure of this formula, one from our own calculations in space group I4/mmm."]}, "run_times": {"this_property": ["r²SCAN single point (12 atoms, 72 k-points, spin-polarised, light settings): 66 s on 4 vCPUs (Intel Xeon).", "r²SCAN single point with exchange couplings (12 atoms, 500 k-points, spin-polarised): 22 min on 16 vCPUs (Intel Xeon).", "UppASD, classical Heisenberg Monte Carlo temperature scan with the model's ground state and spin waves (4 spins and 2,336 couplings per cell, supercells of some thousands of spins): 4.7 min on 4 vCPUs (AMD EPYC).", "Together these used 6.3 vCPU-hours."]}}